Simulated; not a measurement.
{"formula": "LiMgAl3H12", "space_group": "P2_1/c", "property": "relaxed structure and formation energy", "method": {"name": "r²SCAN", "program": "dft", "known_error": "On compounds other than oxides and halides in our tests, it missed measured formation enthalpies by 0.06 eV per atom and volumes by 1.6% on average. Its competing phases and elements may have used one too. Put on one zero, their energies agreed within 0.13 meV per atom in nine of ten, but about one magnetic run in fifty ended in another state."}, "notes": ["The hull is built from a list of measured and predicted phases of these elements, in the same method. Most of those were relaxed by a learned potential and then loosely by DFT, which in a few left the potential's cell as it was.", "The formation energy leaves out zero-point energy, which matters with so much hydrogen.", "A label such as Al1 counts that element's sites, in the structure's order.", "The formation energy is relative to bcc Li, hcp Mg, fcc Al and H₂ molecules.", "Our list of phases has no other structure of this formula, so none was compared.", "The gap in r²SCAN is typically 20 to 30% too narrow, by our tests."], "structure": {"cell": {"a": 8.278, "b": 8.741, "c": 14.019, "beta": 124.71}, "sites": [["Li", "4e", 0.1305, 0.0281, 0.3806], ["Mg", "4e", 0.3707, 0.0308, 0.1168], ["Al", "4e", 0.0411, 0.7485, 0.0034], ["Al", "4e", 0.2354, 0.1313, 0.8452], ["Al", "4e", 0.4765, 0.6226, 0.8608], ["H", "4e", -0.0014, 0.6253, 0.9072], ["H", "4e", 0.0507, 0.6867, 0.1146], ["H", "4e", 0.0422, 0.0271, 0.7841], ["H", "4e", 0.1261, 0.1204, 0.0623], ["H", "4e", 0.2098, 0.1883, 0.323], ["H", "4e", 0.2452, 0.661, 0.5463], ["H", "4e", 0.2986, 0.073, 0.5461], ["H", "4e", 0.3409, 0.624, 0.9088], ["H", "4e", 0.3609, 0.1039, 0.9856], ["H", "4e", 0.3786, 0.5066, 0.7513], ["H", "4e", 0.3839, 0.0709, 0.8123], ["H", "4e", 0.4786, 0.7123, 0.3078]], "relaxed_in": "r²SCAN", "before_relaxation": {"source": "a calculated one from the Materials Project", "space_group": "P2_1/c", "cell": {"a": 8.496, "b": 8.84, "c": 14.552, "beta": 124.88}, "sites": [["Li", "4e", 0.1288, 0.029, 0.3819], ["Mg", "4e", 0.3672, 0.03, 0.1151], ["Al", "4e", 0.0391, 0.7498, 0.002], ["Al", "4e", 0.2389, 0.1267, 0.849], ["Al", "4e", 0.4748, 0.621, 0.8595], ["H", "4e", 0.0067, 0.6283, 0.9106], ["H", "4e", 0.0459, 0.686, 0.1077], ["H", "4e", 0.0509, 0.0228, 0.78], ["H", "4e", 0.1298, 0.1224, 0.0642], ["H", "4e", 0.2134, 0.1937, 0.3299], ["H", "4e", 0.238, 0.6567, 0.5459], ["H", "4e", 0.3091, 0.0676, 0.5456], ["H", "4e", 0.3298, 0.6216, 0.8967], ["H", "4e", 0.3492, 0.0925, 0.9835], ["H", "4e", 0.385, 0.5126, 0.7488], ["H", "4e", 0.3949, 0.0723, 0.8233], ["H", "4e", 0.4875, 0.7115, 0.315]]}}, "values": {"formation_energy_eV_per_atom": -0.126, "energy_above_hull_meV_per_atom": 39, "cohesive_energy_eV_per_atom": 2.6, "band_gap_eV": 5.56, "gap_is_direct": false, "least_direct_gap_eV": 5.58, "density_g_per_cm3": 0.99, "volume_Å3_per_atom": 12.26, "magnetic_order": "none", "dimensions_of_bonding": 3, "is_polar": false, "nearest_neighbours_Å": {"Al–H": 1.6, "Mg–H": 1.88, "Li–H": 1.9}, "neighbours": {"Li": "6 H at 1.90 to 2.07 Å [LiH₆ octahedron, angles 82 to 100°]", "Mg": "6 H (2 at 1.88, 2 at 1.90 and 2 at 1.92 Å) [MgH₆ octahedron, angles 84 to 96°]", "Al1, Al2 and Al3": "4 H at 1.60 to 1.64 Å [AlH₄ tetrahedron, angles 103 to 118°]", "H1, H2, H3, H5, H7 and H8": "1 Al at 1.60 to 1.61 Å and 1 Li at 1.90 to 2.07 Å", "H4, H6, H9, H10, H11 and H12": "1 Al at 1.62 to 1.64 Å and 1 Mg at 1.88 to 1.92 Å"}, "shortest_distances_of_other_pairs_Å": {"Li–Al": 3.2, "Mg–Al": 3.23}, "lowest_mixture_of_other_formulas": [{"formula": "LiMgAlH6", "space_group": "P321", "share_of_atoms": 0.529, "formation_energy_eV_per_atom": -0.252, "structure_is_from": "the Materials Project"}, {"formula": "AlH3", "space_group": "R-3c", "share_of_atoms": 0.471, "formation_energy_eV_per_atom": -0.068, "structure_is_from": "the Materials Project"}], "energy_above_that_mixture_meV_per_atom": 39}, "notes_on_the_results": {"notes": ["DFT reaches this structure both by itself and after a learned potential has taken the relaxation's first steps. No distortion of lower symmetry was looked for, except any that an order of spins or orbitals brings, so the crystal may be unstable against one.", "Through its 6 H, Li shares corners with 6 Al. Through its 6 H, Mg shares corners with 6 Al. Through its 4 H, each Al shares corners with 2 Li and 2 Mg.", "The relaxed crystal is itself among the listed phases, one from the Materials Project, and the Materials Project or the COD lists a sample in its space group.", "No moments survive from a start with parallel spins.", "The band gap is indirect, from a point near k = (0.28, 0.04, −0.67) to a point near k = (0.5, 0.17, 0). At their nearest, the two edges' k-points lie 0.20 Å⁻¹ apart. The least direct gap lies at a point near k = (0.5, 0.12, 0). Here k is in the reciprocal axes of the conventional cell."]}, "run_times": {"relaxation_and_ground_state": ["The learned potential PET-MAD, first guess at the structure, which DFT may not use (68 atoms): 22 s on 4 vCPUs (Intel Xeon).", "r²SCAN single point, 3 runs (68 atoms): from 11 s (12 k-points, spin-polarised) to 16 s (54 k-points) on 16 vCPUs (AMD EPYC), summing to 40 s.", "r²SCAN relaxation, 2 runs (68 atoms, 5 steps): 11 s (8 k-points) and 13 s (12 k-points) on 16 vCPUs (AMD EPYC).", "r²SCAN single point with band energies, 2 runs (68 atoms, 12 k-points): 16 s (bands at 32 k-points) and 26 s (bands at 60 k-points) on 16 vCPUs (AMD EPYC).", "Together these used 30 vCPU-minutes."]}}